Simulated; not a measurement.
{"material": "Fm-3m NbC(100) on P-6m2 WN(10-10)", "family": "joints between two conductors", "design": {"substrate": "WN", "film": "NbC", "fit": 1}, "method": "One abrupt interface between two stoichiometric slabs in vacuum, at 0 K, with the film strained to the substrate. Indices are on the axes of each space group's standard setting. Each crystal was relaxed beforehand in r²SCAN+rVV10 in VASP. The learned potential PET-MAD ranked its faces and endings, and with D3 chose the arrangement, and but for magnetic metals and some other magnets set the film's thinning and inner displacements and each slab's far face, which DFT holds as they are. r²SCAN+rVV10 in our DFT code (PAW, 480 eV, dipole correction) relaxed up to 6 Å on each side of the interface, and the same atoms of each slab alone, for up to three pairs of endings. The values are those of the pair with the highest work of separation less the cost of its two cuts, which is the potential's less what the bare slabs gain in DFT.", "check_against_measurements": {"summary": "The works were compared with published values for 30 pairs. The 6 pairs of solid elements, whose values rest on estimated surface energies, were 0.27 J/m² off (root mean square), but the 24 of a metal on a carbide, nitride or boride, mostly measured as liquid drops and then raised by 28% (the median by which the solid metals' calculated surface energies exceed their liquids' measured surface tensions), were 1.3 J/m² too high on average, and their differences hardly beat predicting none (1.15 against 1.26 J/m²). The work functions of 41 faces, nearly all of elements, were 0.31 eV off, and 0.11 eV too low on average. Works between other compounds, and the distance, are unchecked. About a fifth of the library was added after this comparison: most of its magnets, ordered alloys and semimetals, every crystal of over 24 atoms, and those with Pr, Nd or a noble gas.", "properties": {"work of separation": {"bar": "missed, with an error in a change of 1.18 J/m², against a bar of 0.45 and 1.44 for predicting no change", "least_change_taken_as_resolved": "1.45 J/m²"}, "contact potential": {"bar": "missed, with an error in a change of 0.41 eV, against a bar of 0.30 and 0.82 for predicting no change", "least_change_taken_as_resolved": "0.45 eV"}}}, "warnings": ["Nothing tests how far the two crystals would react in time, or whether this interface could be grown. Other faces, endings or oxygen contents can give very different values."], "substrate": {"formula": "WN", "space_group": "P-6m2", "lattice_lengths_A": [2.845, 2.845, 2.888], "face": "(10-10)", "cells_in_the_ending": 1, "outer_planes_before_relaxing": "N, W at 0.8 Å, N at 2.5 Å", "on_the_relaxed_bare_face": "each element's outermost atom lies at a depth of 0.0 Å for N and 0.7 Å for W", "bare_work_function_eV": 5.08}, "film": {"formula": "NbC", "space_group": "Fm-3m", "lattice_lengths_A": [4.475, 4.475, 4.475], "face": "(100)", "cells_in_the_ending": 1, "outer_planes_before_relaxing": "NbC, NbC at 2.2 Å", "on_the_relaxed_bare_face": "each element's outermost atom lies at a depth of 0.0 Å for C and 0.2 Å for Nb", "note": "The lattice lengths are the unstrained crystal's, and the bare levels the strained film's.", "bare_work_function_eV": 3.77}, "fit": "4 cells of NbC(100) on 5 of WN(10-10), with [01-1] along [2-423], in 41.1 Å² and 98 atoms; the film is strained by +2.0% and +0.5% in the plane and −0.2% along its normal", "values": {"work_of_separation_J_per_m2": 1.1, "shortest_distance_across_A": 2.47, "contact_potential_eV": -1.3}, "standard_errors": {}, "definitions": {"work_of_separation_J_per_m2": "The energy to part the interface into two relaxed slabs, with the film still strained.", "shortest_distance_across_A": "The shortest distance between an atom of the substrate and one of the film.", "contact_potential_eV": "The film's work function less the substrate's, on the bare faces that join."}, "search": ["the learned potential PET-MAD, with D3's dispersion, relaxed 32 placings, and has a work of separation of 0.88 J/m² for this one", "WN ends, before relaxing and in one cell of its face, in N, W at 0.8 Å, N at 2.5 Å", "NbC ends, before relaxing and in one cell of its face, in NbC, NbC at 2.2 Å"], "other_endings": [], "bonding": "shortest distance across 2.47 Å (Nb–N, the film's atom first); contacts within 1.17 times their covalent radii and 0.7 Å of both atoms' shortest: Nb–N 9.7 per nm² at 2.47–2.49 Å", "structure": {"cell_A": [[-5.69, 2.888, 0.0], [-2.845, -5.776, 0.0], [0.0, 0.0, 38.4]], "symbols": "W N W N W N W N W N W N W N W N W N W N W N W N W N W N W N W N W N W N W N W N W N W N W N W N W N Nb C Nb C Nb C Nb C Nb C Nb C Nb C Nb C Nb C Nb C Nb C Nb C Nb C Nb C Nb C Nb C Nb C Nb C Nb C Nb C Nb C Nb C Nb C Nb C", "substrate_atoms": 50, "positions_from_the_learned_potential_A": [[-5.69, -2.89, 7.2], [-4.27, -1.45, 7.91], [-4.27, -2.89, 9.57], [-2.85, -1.44, 10.41], [-5.69, -2.89, 12.04], [-4.27, -1.44, 12.87], [-4.27, -2.89, 14.5], [-2.85, -1.44, 15.33], [-5.68, -2.88, 16.93], [-4.34, -1.39, 17.7], [-5.69, -0.0, 7.2], [-4.27, 1.44, 7.91], [-4.27, -0.0, 9.57], [-5.69, -4.33, 10.41], [-5.69, -0.0, 12.04], [-4.27, 1.44, 12.87], [-4.26, 0.01, 14.53], [-2.84, 1.44, 15.33], [-5.7, -0.0, 16.93], [-4.21, 1.52, 17.71], [-2.84, -2.89, 7.2], [-1.42, -1.45, 7.91], [-1.42, -2.89, 9.57], [-5.69, 1.45, 10.41], [-2.84, -2.89, 12.04], [-1.42, -1.44, 12.87], [-1.44, -2.89, 14.49], [-5.69, 1.45, 15.3], [-2.85, -2.91, 16.93], [-1.48, -1.53, 17.7], [-2.84, -0.0, 7.2], [-4.27, -4.33, 7.91], [-1.42, -0.0, 9.57], [-2.85, -4.33, 10.41], [-2.84, 0.0, 12.04], [-4.27, -4.33, 12.87], [-1.44, -0.01, 14.53], [-2.86, -4.35, 15.26], [-2.85, -0.01, 17.02], [-4.19, -4.41, 17.7], [-5.69, 2.89, 7.2], [-7.11, -1.45, 7.91], [-7.11, -2.89, 9.57], [-5.69, -1.44, 10.41], [-8.53, -2.89, 12.04], [-7.11, -1.44, 12.87], [-7.1, -2.89, 14.5], [-5.68, -1.43, 15.25], [-5.67, 2.87, 16.93], [-7.11, -1.45, 17.52], [-7.11, -1.46, 30.99], [-6.4, -3.63, 31.2], [-6.4, -3.62, 28.88], [-7.11, -1.46, 28.94], [-7.11, -1.46, 26.69], [-6.4, -3.62, 26.69], [-6.42, -3.61, 24.41], [-7.13, -1.45, 24.46], [-7.12, -1.45, 22.22], [-6.42, -3.63, 22.18], [-6.52, -3.66, 20.03], [-7.12, -1.45, 20.01], [-4.27, -2.9, 30.99], [-3.56, -5.07, 31.2], [-3.56, -5.07, 28.88], [-4.27, -2.9, 28.94], [-4.27, -2.9, 26.69], [-3.56, -5.07, 26.69], [-3.58, -5.06, 24.41], [-4.27, -2.9, 24.48], [-4.28, -2.9, 22.24], [-3.57, -5.06, 22.18], [-3.6, -4.93, 20.03], [-4.28, -2.9, 20.06], [-5.69, 1.43, 30.99], [-4.98, -0.74, 31.2], [-4.98, -0.74, 28.88], [-5.69, 1.43, 28.94], [-5.69, 1.43, 26.69], [-4.98, -0.74, 26.69], [-4.98, -0.75, 24.4], [-5.7, 1.43, 24.48], [-5.7, 1.44, 22.24], [-4.98, -0.74, 22.18], [-4.95, -0.85, 20.04], [-5.7, 1.43, 20.07], [-2.85, -0.01, 30.99], [-2.13, -2.18, 31.2], [-2.13, -2.18, 28.88], [-2.85, -0.02, 28.94], [-2.85, -0.01, 26.69], [-2.14, -2.18, 26.69], [-2.13, -2.16, 24.41], [-2.86, -0.01, 24.44], [-2.85, -0.01, 22.17], [-2.14, -2.17, 22.18], [-2.03, -2.12, 20.03], [-2.85, -0.01, 19.92]], "relaxed_positions_A": [[-5.69, -2.89, 7.2], [-4.27, -1.45, 7.91], [-4.27, -2.89, 9.57], [-2.85, -1.44, 10.41], [-5.69, -2.89, 12.04], [-4.27, -1.44, 12.87], [-4.27, -2.89, 14.51], [-2.87, -1.42, 15.33], [-5.68, -2.87, 16.93], [-4.36, -1.36, 17.74], [-5.69, -0.0, 7.2], [-4.27, 1.44, 7.91], [-4.27, -0.0, 9.57], [-5.69, -4.33, 10.41], [-5.69, 0.0, 12.04], [-4.27, 1.44, 12.87], [-4.25, 0.01, 14.53], [-2.82, 1.42, 15.33], [-5.71, 0.01, 16.93], [-4.2, 1.53, 17.74], [-2.84, -2.89, 7.2], [-1.42, -1.45, 7.91], [-1.42, -2.89, 9.57], [-5.69, 1.45, 10.41], [-2.84, -2.89, 12.04], [-1.42, -1.44, 12.87], [-1.44, -2.89, 14.52], [-5.69, 1.44, 15.3], [-2.85, -2.9, 16.93], [-1.49, -1.53, 17.74], [-2.84, -0.0, 7.2], [-4.27, -4.33, 7.91], [-1.42, -0.0, 9.57], [-2.85, -4.33, 10.41], [-2.84, 0.0, 12.04], [-4.27, -4.33, 12.87], [-1.44, -0.01, 14.53], [-2.86, -4.36, 15.26], [-2.85, -0.0, 17.01], [-4.18, -4.41, 17.74], [-5.69, 2.89, 7.2], [-7.11, -1.45, 7.91], [-7.11, -2.89, 9.57], [-5.69, -1.44, 10.41], [-8.53, -2.89, 12.04], [-7.11, -1.44, 12.87], [-7.1, -2.89, 14.52], [-5.68, -1.42, 15.26], [-5.67, 2.88, 16.94], [-7.11, -1.44, 17.54], [-7.12, -1.45, 31.04], [-6.41, -3.61, 31.25], [-6.41, -3.61, 28.93], [-7.12, -1.45, 28.99], [-7.12, -1.45, 26.74], [-6.41, -3.61, 26.74], [-6.42, -3.62, 24.49], [-7.12, -1.44, 24.53], [-7.12, -1.45, 22.29], [-6.42, -3.61, 22.26], [-6.53, -3.64, 20.09], [-7.12, -1.44, 20.09], [-4.27, -2.89, 31.04], [-3.56, -5.06, 31.25], [-3.56, -5.06, 28.93], [-4.27, -2.89, 28.99], [-4.27, -2.89, 26.74], [-3.56, -5.06, 26.74], [-3.57, -5.04, 24.49], [-4.27, -2.89, 24.53], [-4.28, -2.89, 22.29], [-3.57, -5.04, 22.26], [-3.61, -4.93, 20.09], [-4.27, -2.89, 20.12], [-5.7, 1.44, 31.04], [-4.98, -0.73, 31.25], [-4.98, -0.72, 28.93], [-5.7, 1.44, 28.99], [-5.7, 1.44, 26.74], [-4.99, -0.72, 26.74], [-4.97, -0.73, 24.49], [-5.7, 1.44, 24.53], [-5.7, 1.44, 22.29], [-4.98, -0.73, 22.26], [-4.94, -0.85, 20.09], [-5.7, 1.44, 20.13], [-2.85, -0.0, 31.04], [-2.14, -2.17, 31.25], [-2.14, -2.17, 28.93], [-2.85, -0.0, 28.99], [-2.85, -0.0, 26.74], [-2.14, -2.17, 26.74], [-2.13, -2.16, 24.49], [-2.85, 0.0, 24.52], [-2.85, -0.0, 22.28], [-2.13, -2.17, 22.26], [-2.02, -2.13, 20.09], [-2.85, -0.0, 20.02]], "largest_force_eV_per_A": 0.065}, "run_times": ["structure search with the learned potential PET-MAD and D3 (98 atoms): 104 s on 16 vCPUs (Intel Xeon).", "r²SCAN+rVV10 relaxation of a slab in our DFT code, 3 runs (48 to 98 atoms): 66 to 495 s each on 16 vCPUs (AMD EPYC, Intel Xeon).", "r²SCAN+rVV10 single point of a slab in our DFT code, 3 runs (48 to 98 atoms): 102 to 230 s each on 16 vCPUs (Intel Xeon)."]}